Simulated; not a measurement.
{"formula": "ZnIn2Te3S", "space_group": "P1", "property": "band gap under pressure", "method": {"name": "r²SCAN+rVV10, from cells of slightly less and more volume with the shape and atoms relaxed, at 0 K", "program": "dft", "known_error": "In our tests of r²SCAN on nine mostly stiff crystals without moments, the gap's dE/d ln V was on average 1.0 eV from the measured one and its dE/dP 7 meV per GPa, though a soft crystal's error per GPa can be many times that."}, "notes": ["The slopes leave out spin–orbit coupling, which can change them.", "The remaining notes are on the crystal's structure and ground state.", "The gap in r²SCAN+rVV10 is typically 20 to 30% too narrow, by our tests.", "With spin–orbit coupling a gap in r²SCAN+rVV10 is usually too narrow, so it needn't be nearer the real one than the gap without."], "values": {"gap_slope_with_pressure_meV_per_GPa": null, "gap_slope_with_log_volume_eV": null, "least_direct_gap_slope_with_log_volume_eV": -1.59, "hydrostatic_bulk_modulus_GPa": 32.2}, "structure": {"cell": {"a": 5.999, "b": 6.02, "c": 7.331, "alpha": 65.91, "beta": 65.92, "gamma": 89.04}, "sites": [["Zn", "1a", 0, 0, 0], ["In", "1a", 0.5282, 0.4681, 0.0057], ["In", "1a", 0.7731, 0.2366, 0.5255], ["Te", "1a", 0.1465, 0.055, 0.2764], ["Te", "1a", 0.3651, 0.8526, 0.7408], ["Te", "1a", 0.611, 0.6349, 0.2794], ["S", "1a", 0.9005, 0.3481, 0.7685]], "relaxed_in": "r²SCAN+rVV10", "starting_structure": "a calculated one from the Open Quantum Materials Database"}, "ground_state": {"method": "r²SCAN+rVV10", "program": "dft", "energy_above_hull_meV_per_atom": 42, "band_gap_eV": 1.32, "band_gap_with_spin_orbit_eV": 1.12, "magnetic_order": "none"}, "notes_on_the_results": {"notes": ["With 2% less and more volume (steps of 0.02 in ln V), and the shape and atoms relaxed, the pressure changes by +0.67 and −0.61 GPa, which is a bulk modulus of 32.2 GPa. Each 1% of volume changes a by 0.33%, b by 0.31% and c by 0.28%, and the angles too.", "The r²SCAN+rVV10 gap changes by −2 meV when squeezed and by −34 meV when stretched. Those make no single slope, as the bottom of the conduction bands moves to another k-point when squeezed. The squeezed side alone gives a dE/d ln V of 0.08 eV and the stretched side −1.71, and neither counts as a result.", "The least direct gap changes by +29 meV when squeezed and by −34 meV when stretched, so its dE/d ln V is −1.59 eV and its dE/dP is 49.2 meV per GPa."]}, "run_times": {"this_property": ["r²SCAN+rVV10 relaxation in a fixed cell, 9 runs (7 atoms, 180 k-points): from 16 s to 29 s (both of those: 5 steps) on 16 vCPUs (AMD EPYC), summing to 3.5 min.", "r²SCAN+rVV10 single point with band energies, 3 runs (7 atoms): from 8 s to 10 s (both of those: 48 k-points, bands at 96 k-points) on 16 vCPUs (AMD EPYC), summing to 27 s.", "Together these used 64 vCPU-minutes."]}}